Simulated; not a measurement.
{"formula": "RbTlTe", "space_group": "Pnma", "property": "electric field gradients and quadrupole couplings", "method": {"name": "r²SCAN+rVV10", "program": "dft", "known_error": "In our tests on 74 crystals, 83 quadrupole couplings of various elements lay typically 10% from the measured ones, and within 25% four times in five, though small ones can be far off."}, "notes": ["The gradients are for atoms at rest. Vzz is the tensor's principal value of largest size. A coupling is the size of eQVzz/h, for the isotope's tabulated quadrupole moment Q (Stone, IAEA, INDC(NDS)-0833, 2021).", "Spin–orbit coupling is left out, which can move the gradients at and beside Tl and Te. In our tests it moved some heavy elements' by next to nothing, and Bi's in Bi₂Se₃ by over half.", "We haven't compared a gradient at Tl with measurement, so the known error doesn't cover it.", "The remaining notes are on the crystal's structure and ground state.", "The gap in r²SCAN+rVV10 is typically 20 to 30% too narrow, by our tests.", "With spin–orbit coupling a gap in r²SCAN+rVV10 is usually too narrow, so it needn't be nearer the real one than the gap without."], "caution": "Some of these results are doubtful; see the notes after them.", "structure": {"cell": {"a": 8.229, "b": 5.083, "c": 11.227}, "sites": [["Rb", "4c", 0.0259, 0.25, 0.1886], ["Tl", "4c", 0.1654, 0.25, 0.5758], ["Te", "4c", 0.2789, 0.25, 0.9001]], "relaxed_in": "r²SCAN+rVV10", "starting_structure": "a calculated one from the Alexandria database"}, "values": {"sites": {"Rb": {"Vzz_1e21_V_per_m2": 2.75, "asymmetry": 0.14, "Vzz_axis": "at 70° to its shortest bond (to Te)", "isotope": "87Rb", "quadrupole_coupling_size_MHz": 8.86, "highest_NQR_line_MHz": 4.45}, "Tl": {"Vzz_1e21_V_per_m2": 3.85, "asymmetry": 0.44}, "Te": {"Vzz_1e21_V_per_m2": -9.0, "asymmetry": 0.82}}}, "ground_state": {"method": "r²SCAN+rVV10", "program": "dft", "energy_above_hull_meV_per_atom": 0, "magnetic_order": "none"}, "notes_on_the_results": {"notes": ["Among the atoms of Rb, Vzz lies along 2 different directions.", "Where the asymmetry is near 1, Vzz's sign and axis say little."]}, "run_times": {"this_property": ["r²SCAN+rVV10 single point with electric field gradients (12 atoms, 96 k-points): 17 s on 4 vCPUs (AMD EPYC)."]}}